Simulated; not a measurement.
{"formula": "Na2BO2(OH)", "space_group": "Pnma", "property": "Bader charges", "method": {"name": "r²SCAN, with Bader's analysis of the density", "program": "our DFT code", "known_error": "In our tests on over 100 crystals, our DFT code's and VASP's mean charges of an element differed by 0.01 e in the median, and by about 0.3 e at most, in perchlorates, where our DFT code's match a calculation with all the electrons."}, "notes": ["Sites are numbered by element in the order of the structure's list, and are given only where an element's atoms differ by 0.05 e or more.", "A Bader charge is not an oxidation state: in a salt it's usually smaller, and in an alloy it also counts how the atoms share the space.", "Our own script averages the atoms' charges, and gives any maximum of the density on a bond between two like atoms of a non-metal or metalloid to those atoms.", "The remaining notes are on the crystal's structure and ground state.", "The gap in r²SCAN is typically 20 to 30% too narrow, by our tests."], "values": {"mean_charges_e": {"Na": 0.88, "H": 0.62, "B": 2.4, "O": -1.59}, "charges_of_unlike_sites_e": {"O1": -1.65, "O2": -1.61, "O3": -1.52}, "mean_basin_volumes_Å3": {"Na": 8.5, "H": 1.3, "B": 1.7, "O": 17.7}}, "structure": {"cell": {"a": 8.583, "b": 3.459, "c": 9.826}, "sites": [["Na", "4c", 0.0704, 0.25, 0.1038], ["Na", "4c", 0.1732, 0.25, 0.4457], ["H", "4c", 0.4018, 0.25, 0.7713], ["B", "4c", 0.1366, 0.25, 0.7403], ["O", "4c", 0.1286, 0.25, 0.8782], ["O", "4c", 0.2698, 0.25, 0.6664], ["O", "4c", 0.4943, 0.25, 0.8373]], "relaxed_in": "r²SCAN", "starting_structure": "a measured one from the Crystallography Open Database"}, "ground_state": {"method": "r²SCAN", "program": "our DFT code", "energy_above_hull_meV_per_atom": 0, "magnetic_order": "none"}, "run_times": {"this_property": ["Our DFT code, r²SCAN single point with Bader charges (28 atoms, 144 k-points): 12 s on 16 vCPUs (AMD EPYC)."]}}